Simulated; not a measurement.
{"formula": "MgPt9Al2", "space_group": "P4/mmm", "property": "plasma frequency and Fermi velocity", "method": {"name": "r²SCAN", "program": "The DFT code and BoltzTraP2 26.3.1", "known_error": "In our tests on 28 metals, its plasma frequencies missed the measured ones by 13% in the median and were mostly too high, most of all in the magnets Fe and FeSn, at 1.7 and 2.6 times the measured."}, "notes": ["BoltzTraP2 interpolated the bands from 760 irreducible k-points. The sums over the Fermi surface are at 300 K, without spin–orbit coupling. The plasma frequency is Drude's, unscreened. All electrons are taken to have one mean free path λ, which isn't calculated. Correlations that make electrons heavier are left out."], "values": {"plasma_frequency_eV": 4.88, "rms_fermi_velocity_1e5_m_per_s": 4.33, "resistivity_times_mean_free_path_1e-16_ohm_m2": 9.76, "lowest_plasma_frequency_eV": 4.41, "highest_plasma_frequency_eV": 5.1, "resistivity_times_mean_free_path_along_best_axis_1e-16_ohm_m2": 9.02, "resistivity_times_mean_free_path_along_worst_axis_1e-16_ohm_m2": 11.7}, "structure": {"cell": {"a": 3.905, "c": 11.694}, "sites": [["Mg", "1a", 0, 0, 0], ["Pt", "1c", 0.5, 0.5, 0], ["Pt", "2e", 0, 0.5, 0.5], ["Pt", "2h", 0.5, 0.5, 0.3354], ["Pt", "4i", 0, 0.5, 0.1708], ["Al", "2g", 0, 0, 0.3329]], "relaxed_in": "r²SCAN", "starting_structure": "a calculated one from the Alexandria database"}, "ground_state": {"method": "r²SCAN", "program": "dft", "energy_above_hull_meV_per_atom": 12, "magnetic_order": "none"}, "notes_on_the_results": {"notes": ["The plasma frequency is 5.10 eV in the ab plane and 4.41 along c, with a root mean square of 4.88. On their own k-mesh, these sums have 0.72 states per eV and atom at the Fermi level.", "The resistivity times λ is 9.02 × 10⁻¹⁶ Ω m² in the ab plane and 11.7 along c, with a harmonic mean of 9.76."]}, "run_times": {"this_property": ["r²SCAN single point with band energies (12 atoms, 256 k-points, bands at 56 k-points): 24 s on 4 vCPUs (AMD EPYC).", "r²SCAN single point with band energies, 6 runs (12 atoms, 256 k-points): from 13 s (bands at 126 k-points) to 34 s (bands at 760 k-points) on 16 vCPUs (AMD EPYC), summing to 2.1 min.", "BoltzTraP2, band interpolation and Boltzmann transport, 4 runs (12 atoms): from 4 s (9 bands, 56 irreducible k-points) to 8 s (10 bands, 760 irreducible k-points) on 4 vCPUs (Intel Xeon), summing to 21 s.", "Together these used 37 vCPU-minutes."]}}